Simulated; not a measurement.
{"formula": "Na3Li(SO4)2·6H2O", "space_group": "R3c", "property": "the elastic constants, and the bulk, shear and Young's moduli", "method": {"name": "small strains, starting from the crystal as relaxed in PBE", "program": "our DFT code", "run_in": "PBE", "as_run": ["Our DFT code strained the relaxed crystal, in PBE."], "in_general": "The cell is strained slightly along each independent direction, its atoms are relaxed, and the elastic constants are read from the stresses, in the ground state's own method and magnetic order. The moduli are Hill's means for a dense polycrystal at 0 K. They say how a perfect crystal gives at first, and nothing of when it yields or breaks. Our DFT code, VASP or ABINIT gives the forces and stresses, and our own scripts fit the constants to them. Outside our DFT code they also relax the atoms, and they correct VASP's stress for its cutoff."}, "notes": ["Our DFT code strained the relaxed crystal, in PBE."], "structure": {"cell": {"a": 8.544, "c": 30.696}, "sites": [["Na", "18b", 0.026, 0.2658, 0], ["Li", "6a", 0, 0, 0.2583], ["H", "18b", -0.0052, 0.3187, 0.8748], ["H", "18b", 0.0399, 0.4354, 0.457], ["H", "18b", 0.106, 0.3386, 0.4245], ["H", "18b", 0.1504, 0.46, 0.2387], ["S", "6a", 0, 0, 0.1472], ["S", "6a", 0, 0, 0.3997], ["O", "6a", 0, 0, 0.1951], ["O", "6a", 0, 0, 0.4484], ["O", "18b", 0.0672, 0.1887, 0.3829], ["O", "18b", 0.1194, 0.4316, 0.2075], ["O", "18b", 0.1481, 0.4298, 0.4482], ["O", "18b", 0.1909, 0.4854, 0.2967]], "relaxed_in": "PBE", "starting_structure": "a calculated one from the Open Quantum Materials Database"}, "values": {"bulk_modulus_in_GPa": 29, "shear_modulus_in_GPa": 14, "Young's_modulus_in_GPa": 37}, "notes_on_the_results": {"notes": ["Elastic constants in GPa (atoms relaxed under strains of about 1%, x along a and y in the plane of a and b): C₁₁ = 50.1, C₁₂ = 20.2, C₁₃ = 16.8, C₃₃ = 50.5, C₄₄ = 13.0, C₁₄ = −1.2.", "A polycrystal, by Hill's mean: bulk modulus 28.7 GPa, shear modulus 14.5 GPa, Young's modulus 37.2 GPa, Poisson's ratio 0.28."]}, "run_times": {"this_calculation": ["Our DFT code, PBE relaxation in a fixed cell for the elastic constants, 5 runs (64 atoms, 36 k-points): from 16 s (2 steps) to 1.8 min (5 steps) on 16 vCPUs, summing to 4.0 min."]}}